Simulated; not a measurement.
{"formula": "Rb3Ac2PuSe6", "space_group": "C2/m", "property": "effective masses", "method": {"name": "r²SCAN+rVV10 without spin–orbit coupling or phonons, as the bare bands' conductivity masses, averaged over each edge's carriers at 300 K", "program": "The DFT code and BoltzTraP2 26.3.1"}, "notes": ["A carrier's mass is the harmonic mean over directions.", "The distance to the next band is the least at one k-point, among the states within 0.1 eV of the edge.", "A density-of-states mass is that of one band with both spins which would hold as many carriers.", "The moments are held in their order, which a real crystal may have lost at 300 K. Another order, even of nearly the same energy, can halve or double a heavy mass.", "Values are capped at 50 mₑ. A heavier mass is only rough, and the interpolation's noise can make it far too light.", "In reality an actinide's 5f bands are much changed by spin–orbit coupling and by correlation, which are left out, so the figures for any edge that is made of them are only a rough guide.", "Coordinates of k are in the reciprocal axes of the conventional cell.", "The remaining notes are on the crystal's structure and ground state.", "A partly filled 5f shell has several states in r²SCAN, and a calculation can end in one that is up to 0.1 eV per atom above the lowest, with another gap and another ranking of the magnetic orders.", "r²SCAN puts the filled 5f levels of plutonium too high and the empty ones too low, so the real gap may be much wider than r²SCAN's.", "With spin–orbit coupling a gap in r²SCAN+rVV10 is usually too narrow, so it needn't be nearer the real one than the gap without.", "r²SCAN+rVV10 can choose the wrong magnetic order, or give one to a crystal that really has none."], "caution": "Some of these results are doubtful; see the notes after them.", "structure": {"cell": {"a": 7.8, "b": 13.466, "c": 8.313, "beta": 108.23}, "sites": [["Rb", "2a", 0, 0, 0], ["Rb", "4g", 0, 0.3315, 0], ["Ac", "4h", 0, 0.1664, 0.5], ["Pu", "2d", 0, 0.5, 0.5], ["Se", "4i", 0.2492, 0, 0.7073], ["Se", "8j", 0.2289, 0.3402, 0.7067]], "relaxed_in": "r²SCAN+rVV10", "starting_structure": "a calculated one from the Alexandria database"}, "values": {"electron_mass_mₑ": 26, "electron_masses_by_direction_mₑ": {"along b": 12, "at 5° from a": 42, "at 5° from the normal to the ab plane": "over 50"}, "electron_density_of_states_mass_mₑ": 11, "effective_density_of_conduction_states_at_300_K_per_cm3": 9.3e+20, "conduction_bottom_at": "near k = (0, 0.79, 0)", "distance_to_the_next_conduction_band_of_its_spin_eV": 0.0, "distance_to_the_conduction_bottom_of_the_other_spin_eV": 0.81, "hole_mass_mₑ": "over 50", "hole_masses_by_direction_mₑ": {"at 8° from [10−1]": "over 50", "at 4° from [101]": "over 50", "along b": "over 50"}, "hole_density_of_states_mass_mₑ": 15, "effective_density_of_valence_states_at_300_K_per_cm3": 1.5e+21, "valence_top_at": "near k = (0, 0.79, 0)", "distance_to_the_next_valence_band_of_its_spin_eV": 0.11, "distance_to_the_valence_top_of_the_other_spin_eV": 1.07}, "ground_state": {"method": "r²SCAN+rVV10", "program": "dft", "energy_above_hull_meV_per_atom": 7, "magnetic_order": "ferromagnetic", "kind_of_order_is_decided_in_this_method": false}, "notes_on_the_results": {"notes": ["Electrons, whose edge lies at a point near k = (0, 0.79, 0): 12.4 mₑ along b, 41.7 at 5° from a and 80 at 5° from the normal to the ab plane, with a harmonic mean of 25.6. Their density-of-states mass, that of one band with both spins which would hold as many carriers as all their valleys do, is 11.1 mₑ. At the edge's own wavevector, the next band of its spin lies 0.11 eV higher. Among the states within 0.1 eV of the edge, that vertical distance falls to zero. The other spin's edge lies about 0.81 eV higher.", "Holes, whose edge lies at a point near k = (0, 0.79, 0): 220 mₑ at 8° from [10−1], 340 at 4° from [101] and 750 along b, with a harmonic mean of 340. Their density-of-states mass, that of one band with both spins which would hold as many carriers as all their valleys do, is 15.0 mₑ. At the edge's own wavevector, the next band of its spin lies 0.17 eV lower. Among the states within 0.1 eV of the edge, that vertical distance falls to about 0.11 eV. The other spin's edge lies about 1.07 eV lower.", "HSE06 puts the conduction bottom at zone-boundary point k = (0, 1, 0), so the electrons' masses may differ from these.", "HSE06 puts the valence top at Γ, so the holes' masses may differ from these.", "The gap of these bands, 1.00 eV, is well under HSE06's, 2.68, so their edges may be other states than the real ones, or have other shapes.", "The remaining notes are on the crystal's structure and ground state.", "The ground state's moments on plutonium are the spins alone, without the orbital moments that spin–orbit coupling brings. The real moments on plutonium, and their order, may be quite different, or they may vanish.", "The magnetic order is undecided, since the lowest states are too close to rank with confidence."], "on_the_method": {"known_error": "We have no test on magnets or on bands as narrow as its electrons' and holes', whose masses depend strongly on the functional, and whose real carriers often hop as small polarons."}}, "run_times": {"this_property": ["r²SCAN+rVV10 single point with band energies, 5 runs (12 atoms, 192 k-points, spin-polarised): from 81 s (bands at 120 k-points) to 7.9 min (bands at 1 k-point) on 16 vCPUs, summing to 22 min.", "BoltzTraP2, band interpolation and Boltzmann transport (12 atoms, 6 bands, 134 irreducible k-points): 5 s on 4 vCPUs (AMD EPYC).", "Together these used 5.8 vCPU-hours."]}}